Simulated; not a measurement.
{"formula": "Hf2Ti2Nb3", "space_group": "R-3m", "property": "electric field gradients and quadrupole couplings", "method": {"name": "r²SCAN", "program": "dft", "known_error": "In our tests on 74 crystals, none a known magnet or with a U, 83 quadrupole couplings lay typically 10% from the measured ones, but small ones can be far off, and in four salts with nearly degenerate d orbitals Fe's Mössbauer splittings were mostly 1.6 to 3 times too large."}, "notes": ["The gradients are for atoms at rest. Vzz is the tensor's principal value of largest size. A coupling is the size of eQVzz/h, for the isotope's tabulated quadrupole moment Q (Stone, IAEA, INDC(NDS)-0833, 2021). A site's number counts its element's sites in the structure's order.", "Spin–orbit coupling is left out, which can move the gradients at and beside Hf. In our tests it moved some heavy elements' by next to nothing, and Bi's in Bi₂Se₃ by over half.", "The gradients are those of the magnetic state, whose order, uneven filling of the orbitals or slight distortion can give a site a gradient or an asymmetry that the structure's symmetry forbids. Where it makes a site's atoms differ, the largest is given. An NQR line leaves out the hyperfine field of that order, which would split it.", "The remaining notes are on the crystal's structure and ground state.", "r²SCAN can give a metal moments that are too large, or that the real one lacks, and can choose the wrong order."], "caution": "Some of these results are doubtful; see the notes after them.", "values": {"sites": {"Hf": {"Vzz_1e21_V_per_m2": -2.67, "asymmetry": 0.0, "isotope": "177Hf", "quadrupole_coupling_size_MHz": 217, "highest_NQR_line_MHz": 46.5}, "Ti": {"Vzz_1e21_V_per_m2": -0.08, "asymmetry": 0.0, "isotope": "49Ti", "quadrupole_coupling_size_MHz": 0.482, "highest_NQR_line_MHz": 0.103}, "Nb1": {"Vzz_1e21_V_per_m2": -2.28, "asymmetry": 0.0, "Vzz_axis": "along c (towards a neighbouring Nb)", "isotope": "93Nb", "quadrupole_coupling_size_MHz": 17.6, "highest_NQR_line_MHz": 2.94}, "Nb2": {"Vzz_1e21_V_per_m2": -1.93, "asymmetry": 0.0, "Vzz_axis": "along c (along its bonds to Nb and Ti)", "isotope": "93Nb", "quadrupole_coupling_size_MHz": 14.9, "highest_NQR_line_MHz": 2.48}}}, "structure": {"cell": {"a": 4.704, "c": 20.927}, "sites": [["Hf", "6c", 0, 0, 0.428], ["Ti", "6c", 0, 0, 0.2901], ["Nb", "3a", 0, 0, 0], ["Nb", "6c", 0, 0, 0.1486]], "relaxed_in": "r²SCAN", "starting_structure": "a calculated one from the Alexandria database"}, "ground_state": {"method": "r²SCAN", "program": "dft", "energy_above_hull_meV_per_atom": 83, "magnetic_order": "antiferromagnetic"}, "notes_on_the_results": {"notes": ["At Nb1, a coarser mesh of k-points changes the gradient by 5%.", "At Nb2, a coarser mesh of k-points changes the gradient by 6%.", "By Löwdin's projections, Nb1's d orbitals hold 4.46 electrons, and dxy + dx²−y² − (dxz + dyz)/2 − dz² is +0.13, with z along the axis of Vzz; Nb2's d orbitals hold 4.47 electrons, and dxy + dx²−y² − (dxz + dyz)/2 − dz² is +0.08, with z along the axis of Vzz. These counts move charge from anions to cations, so they compare only between sites with like neighbours, and to about 0.03 electron. A positive imbalance makes Vzz more positive, but uneven p orbitals, which aren't counted, often outweigh it.", "At Hf and Ti, a coarser mesh of k-points may change the gradient by up to a quarter, or by 0.04 × 10²¹ V/m² where it is small."]}, "run_times": {"this_property": ["r²SCAN single point with electric field gradients, 2 runs (14 atoms, spin-polarised): 68 s (784 k-points) and 70 s (432 k-points) on 16 vCPUs.", "r²SCAN single point (14 atoms, 432 k-points, spin-polarised): 41 s on 16 vCPUs (AMD EPYC).", "Together these used 48 vCPU-minutes."]}}